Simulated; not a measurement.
{"formula": "Mg2O(SO4)", "space_group": "C2/m", "property": "band gap", "method": {"name": "HSE06, without phonons or spin–orbit coupling, but for the values that name the coupling", "program": "dft"}, "notes": ["Coordinates of k are in the reciprocal axes of the conventional cell."], "structure": {"cell": {"a": 9.616, "b": 6.316, "c": 7.85, "beta": 122.18}, "sites": [["Mg", "4e", 0.25, 0.25, 0], ["Mg", "4i", 0.0714, 0, 0.2095], ["S", "4i", 0.3839, 0, 0.7054], ["O", "4i", 0.1578, 0, 0.0384], ["O", "4i", 0.2666, 0, 0.4891], ["O", "4i", 0.2977, 0, 0.8158], ["O", "8j", -0.0089, 0.3095, 0.7639]], "relaxed_in": "r²SCAN", "starting_structure": "a calculated one from the Open Quantum Materials Database"}, "values": {"band_gap_eV": 6.51, "gap_type": "direct", "valence_top_at": "Γ", "conduction_bottom_at": "Γ", "least_direct_gap_eV": 6.51, "band_gap_with_spin_orbit_eV": 6.51}, "ground_state": {"method": "r²SCAN", "program": "dft", "energy_above_hull_meV_per_atom": 50, "band_gap_eV": 5.35, "magnetic_order": "none"}, "notes_on_the_results": {"notes": ["The valence bands are as high at the zone-boundary point k = (0, 0, 0.5), to within 0.01 eV.", "Spin–orbit coupling doesn't change the gap in r²SCAN on this structure, and so is taken not to change HSE06's."], "on_the_method": {"known_error": "In our tests on 19 crystals other than halides to which it gave over 6 eV, HSE06 missed the measured gap, mostly an edge of absorption, by 0.65 eV on average, and was usually too narrow."}}, "run_times": {"this_property": ["HSE06 single point with band energies (16 atoms, 36 k-points, bands at 3 k-points): 20 s on 16 vCPUs (AMD EPYC).", "r²SCAN+SOC single point with band energies (16 atoms, 48 k-points, with a search for the band edges over many further k-points): 10 s on 16 vCPUs (AMD EPYC).", "Together these used 8.0 vCPU-minutes.", "Of these, the runs added for a study of the band edges with spin–orbit coupling (methods run: r²SCAN+SOC) used 2.7 vCPU-minutes.", "A calculation may also rest on runs that weren't added for it."]}}